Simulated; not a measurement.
{"formula": "C13H13F2NO5", "space_group": "P-1", "property": "Bader charges", "method": {"name": "r²SCAN+rVV10, with Bader's analysis of the density", "program": "our DFT code", "known_error": "In our tests on over 100 crystals, our DFT code's and VASP's mean charges of an element differed by 0.01 e in the median, and by about 0.3 e at most, in perchlorates, where our DFT code's match a calculation with all the electrons."}, "notes": ["Sites are numbered by element in the order of the structure's list, and are given only where an element's atoms differ by 0.05 e or more.", "A Bader charge is not an oxidation state: in a salt it's usually smaller, and in an alloy it also counts how the atoms share the space.", "Our own script averages the atoms' charges, and gives any maximum of the density on a bond between two like atoms of a non-metal or metalloid to those atoms.", "The remaining notes are on the crystal's structure and ground state.", "In a crystal of molecules, the gap in r²SCAN+rVV10 was typically 35 to 45% narrower than by G₀W₀ in our tests."], "structure": {"cell": {"a": 5.385, "b": 9.427, "c": 12.201, "alpha": 81.59, "beta": 81.2, "gamma": 83.25}, "sites": [["C", "2i", 0.0008, 0.4046, 0.3891], ["C", "2i", 0.0531, 0.0559, 0.7948], ["C", "2i", 0.0297, 0.9671, 0.3142], ["C", "2i", 0.1, 0.7686, 0.4533], ["C", "2i", 0.1154, 0.7848, 0.8606], ["C", "2i", 0.1425, 0.1623, 0.5241], ["C", "2i", 0.1744, 0.6463, 0.5211], ["C", "2i", 0.224, 0.9323, 0.8444], ["C", "2i", 0.2373, 0.8517, 0.353], ["C", "2i", 0.2401, 0.3368, 0.0514], ["C", "2i", 0.2442, 0.3367, 0.3674], ["C", "2i", 0.318, 0.2125, 0.4354], ["C", "2i", 0.3979, 0.3364, 0.9386], ["H", "2i", 0.0851, 0.0757, 0.3099], ["H", "2i", 0.1147, 0.9321, 0.1432], ["H", "2i", 0.1051, 0.4319, 0.0575], ["H", "2i", 0.1472, 0.1548, 0.7838], ["H", "2i", 0.3159, 0.784, 0.2883], ["H", "2i", 0.2793, 0.3485, 0.8723], ["H", "2i", 0.361, 0.5908, 0.5059], ["H", "2i", 0.3535, 0.3267, 0.1195], ["H", "2i", 0.3755, 0.3815, 0.2985], ["H", "2i", 0.393, 0.9013, 0.375], ["H", "2i", 0.5048, 0.1569, 0.4198], ["H", "2i", 0.4774, 0.7632, 0.0649], ["H", "2i", 0.5142, 0.4264, 0.9222], ["O", "2i", 0.0821, 0.5792, 0.2388], ["O", "2i", 0.0995, 0.2097, 0.0712], ["O", "2i", 0.1874, 0.0429, 0.5964], ["O", "2i", 0.2154, 0.684, 0.8141], ["O", "2i", 0.287, 0.4059, 0.6616], ["N", "2i", 0.0724, 0.4665, 0.6824], ["F", "2i", 0.2714, 0.96, 0.9459], ["F", "2i", 0.4537, 0.9184, 0.78]], "relaxed_in": "r²SCAN+rVV10", "starting_structure": "a measured one from the Crystallography Open Database"}, "values": {"mean_charges_e": {"C": 0.35, "H": 0.08, "O": -0.9, "N": 0.32, "F": -0.68}, "charges_of_unlike_sites_e": {"C1": 0.27, "C2": 0.01, "C3": 0.42, "C4": 0.01, "C5": 1.72, "C6": 0.5, "C7": 0.02, "C8": 1.17, "C9": 0.01, "C10": 0.39, "C11": 0.0, "C12": 0.01, "C13": -0.01, "H1": 0.06, "H2": 0.08, "H3": 0.06, "H4": 0.09, "H5": 0.08, "H6": 0.06, "H7": 0.12, "H8": 0.06, "H9": 0.13, "H10": 0.07, "H11": 0.11, "H12": 0.03, "H13": 0.04, "O1": -0.51, "O2": -1.14, "O3": -1.12, "O4": -1.21, "O5": -0.52}, "mean_basin_volumes_Å3": {"C": 8.3, "H": 6.0, "O": 15.5, "N": 6.8, "F": 14.4}}, "ground_state": {"method": "r²SCAN+rVV10", "program": "our DFT code", "energy_above_hull_meV_per_atom": 336, "magnetic_order": "none"}, "notes_on_the_results": {"notes": ["The remaining notes are on the crystal's structure and ground state.", "Its volume ends 6% smaller than in the measured structure from which it began. The calculation leaves out thermal and zero-point expansion."]}, "run_times": {"this_property": ["Our DFT code, r²SCAN+rVV10 single point with Bader charges (68 atoms, 80 k-points): 45 s on 16 vCPUs (AMD EPYC)."]}}